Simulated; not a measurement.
{"formula": "Sc5CoRh2", "space_group": "Pbam", "property": "altermagnetism and spin splitting", "method": {"name": "r²SCAN", "program": "dft", "known_error": "Its classing of a given order agreed with a second analysis for all 137 antiferromagnets in our tests, so it is as sure as the calculated order and structure."}, "notes": ["The remaining notes are on the crystal's structure and ground state.", "r²SCAN puts the magnetic metals Cr, Fe and Co too low in energy beside many of their compounds, so one that has been made can seem unstable, most of all where that element is among its competing phases.", "r²SCAN can give a metal moments that are too large, or that the real one lacks, and can choose the wrong order."], "caution": "The crystal's structure or ground state is in some doubt; see the notes after the results.", "structure": {"cell": {"a": 5.786, "b": 11.095, "c": 4.493}, "sites": [["Sc", "2a", 0, 0, 0], ["Sc", "4g", 0.1518, 0.2833, 0], ["Sc", "4h", 0.1678, 0.612, 0.5], ["Co", "2c", 0, 0.5, 0], ["Rh", "4h", 0.1644, 0.8798, 0.5]], "relaxed_in": "r²SCAN", "starting_structure": "a calculated one from the Alexandria database"}, "values": {"is_altermagnet": false, "largest_spin_moment_within_a_sphere_μB": 1.0, "best_other_order_less_best_altermagnet_meV_per_magnetic_atom": -6.4}, "ground_state": {"method": "r²SCAN", "program": "dft", "energy_above_hull_meV_per_atom": 38, "magnetic_order": "antiferromagnetic", "kind_of_order_is_decided_in_this_method": false}, "notes_on_the_results": {"notes": ["In the calculated order, spins are opposed in all of the Co–Co pairs at 4.49 Å and in all at 5.79 Å. The real crystal's pattern can be another.", "It isn't an altermagnet, since a translation takes one spin's atoms to the other's, which makes the two spins' bands the same at every k-point. Of the orders that were searched, the best altermagnet lies 6.4 meV per Co higher. That compares the best order of each sort on the structure and k-points of the search's rougher runs, and so leaves out what each gains by relaxing.", "The remaining notes are on the crystal's structure and ground state.", "The magnetic order is undecided, since the lowest states are too close to rank with confidence."]}}